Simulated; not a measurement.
{"formula": "Hf3Ni7P4", "space_group": "C2/m", "property": "plasma frequency and Fermi velocity", "method": {"name": "r²SCAN", "program": "The DFT code and BoltzTraP2 26.3.1", "known_error": "In our tests on 28 metals, its plasma frequencies missed the measured ones by 13% in the median and were mostly too high, most of all in the magnets Fe and FeSn, at 1.7 and 2.6 times the measured."}, "notes": ["BoltzTraP2 interpolated the bands from 861 irreducible k-points. The sums over the Fermi surface are at 300 K, without spin–orbit coupling. The plasma frequency is Drude's, unscreened. All electrons are taken to have one mean free path λ, which isn't calculated. Correlations that make electrons heavier are left out."], "values": {"plasma_frequency_eV": 2.28, "rms_fermi_velocity_1e5_m_per_s": 2.54, "resistivity_times_mean_free_path_1e-16_ohm_m2": 25.6, "lowest_plasma_frequency_eV": 1.85, "highest_plasma_frequency_eV": 2.58, "resistivity_times_mean_free_path_along_best_axis_1e-16_ohm_m2": 20.6, "resistivity_times_mean_free_path_along_worst_axis_1e-16_ohm_m2": 36.1}, "structure": {"cell": {"a": 13.902, "b": 3.643, "c": 8.533, "beta": 125.47}, "sites": [["Hf", "2a", 0, 0, 0], ["Hf", "4i", 0.3208, 0, 0.3242], ["Ni", "2c", 0, 0, 0.5], ["Ni", "4i", 0.1669, 0, 0.4267], ["Ni", "4i", 0.3113, 0, 0.9788], ["Ni", "4i", 0.4894, 0, 0.7087], ["P", "4i", 0.1091, 0, 0.8246], ["P", "4i", 0.3403, 0, 0.7415]], "relaxed_in": "r²SCAN", "starting_structure": "a calculated one from the Alexandria database"}, "ground_state": {"method": "r²SCAN", "program": "dft", "energy_above_hull_meV_per_atom": 0, "magnetic_order": "none"}, "notes_on_the_results": {"notes": ["The plasma frequency is 2.58 eV at 11° from c, 2.37 along b and 1.85 at 11° from the normal to the bc plane, with a root mean square of 2.28. On their own k-mesh, these sums have 0.39 states per eV and atom at the Fermi level.", "The resistivity times λ is 20.6 × 10⁻¹⁶ Ω m² at 4° from c, 24.2 along b and 36.1 at 4° from the normal to the bc plane, with a harmonic mean of 25.6."]}, "run_times": {"this_property": ["r²SCAN single point with band energies (14 atoms, 288 k-points, bands at 119 k-points): 57 s on 4 vCPUs (Intel Xeon 6975P-C).", "r²SCAN single point with band energies, 2 runs (14 atoms, 288 k-points): 3 s (bands at 320 k-points) and 4 s (bands at 313 k-points) on one H100 GPU.", "r²SCAN single point with band energies, 2 runs (14 atoms, 288 k-points): 21 s (bands at 320 k-points) and 40 s (bands at 861 k-points) on 16 vCPUs (AMD EPYC).", "BoltzTraP2, band interpolation and Boltzmann transport, 3 runs (14 atoms, 5 bands): from 3 s (119 irreducible k-points) to 5 s (861 irreducible k-points) on 4 vCPUs (AMD EPYC), summing to 11 s.", "Together these used 21 vCPU-minutes and 7 s of an H100."]}}